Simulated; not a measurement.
{"formula": "Fr2Pt3S4", "space_group": "Fmmm", "property": "refractive index and optical absorption", "method": {"name": "r²SCAN+rVV10 by independent particles, moved to HSE06's gap, without excitons, local fields, phonons or spin–orbit coupling", "program": "dft", "known_error": "In our tests on 54 crystals with direct gaps over 1.2 eV, it missed the refractive index measured below the gap by 3% on average, while Abbe numbers were about a quarter too high, and absorption near the edge was often only half the measured."}, "notes": ["If p, d or f levels of Pt form a band edge, spin–orbit coupling mixes them, which can brighten a weak or forbidden transition, though not one that parity forbids, and can shrink the spread between polarisations.", "The onsets share the error of HSE06's gap. In our tests on nine compounds of Pd, Pt or Ir without moments, none an oxide, fluoride or chloride, HSE06 missed the measured gap by 0.3 eV on average, either way.", "Coordinates of k are in the reciprocal axes of the conventional cell.", "The remaining notes are on the crystal's structure and ground state.", "Nearly all the compounds of Fr from which the hull is built are copies of like elements' compounds, so a missing competing phase is likelier than usual.", "The gap in r²SCAN+rVV10 is typically 20 to 30% too narrow, by our tests."], "structure": {"cell": {"a": 6.443, "b": 10.972, "c": 13.789}, "sites": [["Fr", "8i", 0, 0, 0.3436], ["Pt", "4a", 0, 0, 0], ["Pt", "8e", 0.25, 0.25, 0], ["S", "16m", 0, 0.1681, 0.1067]], "relaxed_in": "r²SCAN+rVV10", "starting_structure": "a guess, made by putting other elements into another crystal's structure, with its cell estimated from like compounds, by learned potentials and a fit to DFT's volumes"}, "values": {"refractive_index_at_long_wavelengths": 2.48, "electronic_permittivity": 6.16, "refractive_index_at_589_nm": 2.67, "refractive_index_at_589_nm_by_polarisation": {"along a": 2.71, "along b": 2.72, "along c": 2.57}, "birefringence_at_long_wavelengths": 0.16, "birefringence_at_589_nm": 0.148, "abbe_number": 8.7, "onset_of_direct_absorption_at_1_per_μm_eV": 2.78, "onset_above_band_gap_eV": 0.16, "onset_of_direct_absorption_at_10_per_μm_eV": 3.08, "direct_absorption_at_589_nm_per_μm": 0, "efficiency_of_an_ideal_solar_cell_0.5_μm_thick_by_direct_absorption_percent": 6.8}, "ground_state": {"method": "r²SCAN+rVV10", "program": "dft", "energy_above_hull_meV_per_atom": 0, "magnetic_order": "none"}, "notes_on_the_results": {"notes": ["Every transition is moved up by 0.85 eV, which makes the least direct gap 2.76 eV, as in HSE06. The band gap in HSE06 is 2.62 eV, and without phonons nothing is absorbed between the two.", "The transition across r²SCAN+rVV10's least direct gap, at a point near k = (0, 0.76, 1), is weak: its Kane energy 2|p|²/m is 0.28 eV, as a mean over polarisations (0.00 along a, 0.00 along b and 0.83 along c). The first transition at that point whose mean Kane energy is 1 eV or more lies 1.03 eV higher.", "Some polarisation reaches 1 per μm at 2.76 eV, and at 3.82 eV all of them do, a spread of 1.06 eV. By axis, it is first reached at 3.82 eV along a, 3.23 eV along b and 2.76 eV along c.", "Up to 10 eV, the mean ε₂, smoothed by 0.1 eV, has 6 peaks, of which the lowest in energy and the most prominent are 2.4 at 3.4 eV, 11 at 4.0 eV, 5.9 at 5.9 eV and 5.6 at 6.7 eV.", "Sunlight (AM1.5G) offers 4.8 mA/cm² above the band gap of 2.62 eV, of which a film 500 nm thick on a mirror, with no reflection at its front, absorbs 3.2 by direct transitions. With only the radiative loss of a perfect absorber with that gap, a film's efficiency would be 6.8%."]}, "run_times": {"this_property": ["HSE06 single point with band energies (9 atoms, 45 k-points, bands at 11 k-points): 17 s on 16 vCPUs (AMD EPYC).", "r²SCAN+rVV10 single point with independent-particle optics, 2 runs (9 atoms, 84 k-points): 46 s (1 k-point for the optics, 32 empty bands) and 8.1 min (60 empty bands, k·p interpolation between the k-points) on 4 vCPUs (Intel Xeon).", "Together these used 40 vCPU-minutes."]}}